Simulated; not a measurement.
{"formula": "Ce3BeCrS7", "space_group": "P6_3", "property": "relaxed structure and formation energy", "method": {"name": "r²SCAN", "program": "dft", "known_error": "On compounds other than oxides and halides in our tests, it missed measured formation enthalpies by 0.06 eV per atom and volumes by 1.6% on average."}, "notes": ["The hull is built from a list of measured and predicted phases of these elements, in the same method. Most of those were relaxed by a learned potential and then loosely by DFT, which in a few left the potential's cell as it was.", "In our tests the cohesive energies of 22 transition metals missed by 0.4 eV per atom on average, and a compound carries its elements' errors in proportion.", "A label such as S1 counts that element's sites, in the structure's order.", "Our list of phases has no other structure of this formula, so none was compared.", "r²SCAN leaves the 4f electron of trivalent Ce at the Fermi level, which can make an insulator a metal. A partly filled 4f shell has several states in r²SCAN, and a calculation can end in one that is up to 0.1 eV per atom above the lowest.", "Beside the open 4f shell of trivalent Ce, Eu or Yb, the gap in r²SCAN usually opens at the 4f levels, and was 4 to 8 times too narrow in our tests on five oxides.", "r²SCAN can choose the wrong magnetic order, or give one to a crystal that really has none.", "The moment on Ce is the spin alone, without the orbital moment, which opposes the spin and is usually larger."], "caution": "Some of these results are doubtful; see the notes after them.", "values": {"formation_energy_eV_per_atom": -1.914, "energy_above_hull_meV_per_atom": 23, "cohesive_energy_eV_per_atom": 5.24, "band_gap_eV": 0.28, "gap_is_direct": false, "least_direct_gap_eV": 0.3, "density_g_per_cm3": 4.49, "volume_Å3_per_atom": 21.75, "magnetic_order": "ferrimagnetic", "kind_of_order_is_decided_in_this_method": false, "net_moment_μB_per_formula_unit": 3.0, "dimensions_of_bonding": 3, "is_polar": true, "nearest_neighbours_Å": {"Be–S": 2.1, "Cr–S": 2.42, "Ce–S": 2.77}, "neighbours": {"Ce": "8 S (7 at 2.77 to 3.03 and 1 at 3.69 Å), 1 Be at 3.48 Å and 1 Cr at 3.62 Å [1 more S at 4.29 Å]", "Be": "4 S (1 at 2.10 and 3 at 2.12 Å) [BeS₄ tetrahedron]", "Cr": "6 S (3 at 2.42 and 3 at 2.44 Å) and 2 Cr at 2.99 Å [CrS₆ octahedron, angles 86 to 94°]", "S1": "1 Be at 2.10 Å and 3 Ce at 2.83 Å", "S2": "2 Cr at 2.42 and 2.44 Å (76° apart) and 4 Ce (3 at 2.98 to 3.03 and 1 at 3.69 Å)", "S3": "1 Be at 2.12 Å and 3 Ce (1 at 2.77, 1 at 2.88 and 1 at 2.95 Å)"}, "lowest_mixture_of_other_formulas": [{"formula": "Ce2S3", "space_group": "Pnma", "share_of_atoms": 0.625, "formation_energy_eV_per_atom": -2.422, "structure_is_from": "the Materials Project"}, {"formula": "BeCr2S4", "space_group": "Fd-3m", "share_of_atoms": 0.292, "formation_energy_eV_per_atom": -1.102, "structure_is_by_analogy": true}, {"formula": "BeS", "space_group": "F-43m", "share_of_atoms": 0.083, "formation_energy_eV_per_atom": -1.222, "structure_is_from": "the Materials Project"}], "energy_above_that_mixture_meV_per_atom": 23}, "structure": {"cell": {"a": 10.032, "c": 5.989}, "sites": [["Ce", "6c", 0.1442, 0.3905, 0], ["Be", "2b", "1/3", "2/3", 0.4126], ["Cr", "2a", 0, 0, 0.309], ["S", "2b", "1/3", "2/3", 0.7639], ["S", "6c", 0.0829, 0.2185, 0.5622], ["S", "6c", 0.1093, 0.5889, 0.2836]], "relaxed_in": "r²SCAN", "before_relaxation": {"source": "a calculated one from the Materials Project", "space_group": "P6_3", "cell": {"a": 9.934, "c": 5.836}, "sites": [["Ce", "6c", 0.1358, 0.3823, 0], ["Be", "2b", "1/3", "2/3", 0.4102], ["Cr", "2a", 0, 0, 0.2673], ["S", "2b", "1/3", "2/3", 0.7692], ["S", "6c", 0.0804, 0.2288, 0.5189], ["S", "6c", 0.1088, 0.5906, 0.2768]]}}, "notes_on_the_results": {"notes": ["DFT reaches this structure both by itself and after a learned potential has taken the relaxation's first steps. No distortion of lower symmetry was looked for, except any that an order of spins or orbitals brings, so the crystal may be unstable against one.", "Through its 8 S, Ce shares faces with 2 Ce and 2 Cr, edges with 4 Ce and 1 Be, and corners with 6 Ce, 2 Be and 2 Cr. Through its 4 S, Be shares edges with 3 Ce, and corners with 6 Ce. Through its 6 S, Cr shares faces with 6 Ce and 2 Cr, and corners with 6 Ce.", "The formation energy is relative to fcc Ce, hcp Be, antiferromagnetic bcc Cr and orthorhombic S₈.", "The relaxed crystal is itself among the listed phases, one from the Materials Project, and the Materials Project or the COD lists a sample in its space group.", "The magnetic order is undecided, since the lowest states are too close to rank with confidence.", "In its magnetic order, a distortion shifts atoms by up to 0.01 Å, which is averaged out in the structure that is given.", "The band gap is indirect, from a point near k = (0.33, 0.33, 0.17) to a point near k = (0.02, 0, 0.1). Both edges of the gap belong to the majority spin. The least direct gap within one spin lies at a point near k = (0.04, 0.04, 0.11). Here k is in the reciprocal axes of the conventional cell."]}, "run_times": {"relaxation_and_ground_state": ["The learned potential PET-OMat, first guess at the structure, which DFT may not use (24 atoms): 12 s on 4 vCPUs (AMD EPYC).", "r²SCAN single point, 3 runs (24 atoms): from 97 s (45 k-points, light settings) to 21 min (36 k-points, spin-polarised) on 4 vCPUs (AMD EPYC), summing to 43 min.", "r²SCAN single point, 37 runs (spin-polarised): from 3.7 min to 34 min (both of those: 24 atoms, 45 k-points, light settings) on 16 vCPUs, summing to 8.3 h.", "r²SCAN relaxation, with its SCF unconverged, 7 runs (spin-polarised): from 3.5 min to 8.6 min (both of those: 24 atoms, 45 k-points) on 16 vCPUs (AMD EPYC), summing to 35 min.", "r²SCAN relaxation, 5 runs (24 atoms, spin-polarised): from 17 min (45 k-points, 5 steps) to 42 min (112 k-points, 8 steps) on 16 vCPUs (AMD EPYC), summing to 1.9 h.", "r²SCAN relaxation, 2 runs (spin-polarised): 17 min (24 atoms, 45 k-points, 6 steps) and 32 min (48 atoms, 3×3×3 k-mesh, 9 steps) on 32 vCPUs (AMD EPYC).", "r²SCAN single point, with its SCF unconverged, 3 runs (24 atoms, 45 k-points, spin-polarised, light settings): 5.3 to 6.9 min each on 16 vCPUs (AMD EPYC), summing to 18 min.", "r²SCAN single point with band energies, 3 runs (24 atoms, 112 k-points, spin-polarised): from 12 min (bands at 27 k-points) to 15 min (bands at 70 k-points) on 16 vCPUs (AMD EPYC), summing to 40 min.", "Together these used 218 vCPU-hours."]}}